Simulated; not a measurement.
{"formula": "NaBa4Ru3O12", "space_group": "P6_3mc", "property": "band gap and magnetic moments under pressure", "method": {"name": "r²SCAN, from cells of slightly less and more volume with the shape and atoms relaxed, at 0 K", "program": "dft", "known_error": "In our tests of r²SCAN on nine mostly stiff crystals without moments, the gap's dE/d ln V was on average 1.0 eV from the measured one and its dE/dP 7 meV per GPa, though a soft crystal's error per GPa can be many times that, and those tests say nothing of a magnet's slopes."}, "notes": ["The remaining notes are on the crystal's structure and ground state.", "r²SCAN can choose the wrong magnetic order, or give one to a crystal that really has none."], "caution": "Some of these results are doubtful; see the notes after them.", "structure": {"cell": {"a": 5.802, "c": 19.269}, "sites": [["Na", "2b", "1/3", "2/3", -0.0012], ["Ba", "2a", 0, 0, 0.0562], ["Ba", "2b", "1/3", "2/3", 0.1851], ["Ba", "2b", "1/3", "2/3", 0.4371], ["Ba", "2b", "1/3", "2/3", 0.8118], ["Ru", "2a", 0, 0, 0.2372], ["Ru", "2a", 0, 0, 0.3766], ["Ru", "2b", "1/3", "2/3", 0.6211], ["O", "6c", 0.1501, 0.8499, 0.3031], ["O", "6c", 0.1568, 0.8432, 0.9279], ["O", "6c", 0.1646, 0.8354, 0.6834], ["O", "6c", 0.4868, 0.5132, 0.5675]], "relaxed_in": "r²SCAN", "starting_structure": "a measured one from the Crystallography Open Database"}, "values": {"gap_slope_with_pressure_meV_per_GPa": null, "gap_slope_with_log_volume_eV": null, "least_direct_gap_slope_with_log_volume_eV": null, "log_moment_slope_with_log_volume": 0.45, "hydrostatic_bulk_modulus_GPa": 102}, "ground_state": {"method": "r²SCAN", "program": "dft", "energy_above_hull_meV_per_atom": 0, "band_gap_eV": 1.11, "magnetic_order": "antiferromagnetic"}, "notes_on_the_results": {"notes": ["With 2% less and more volume (steps of 0.02 in ln V), and the shape and atoms relaxed, in the same magnetic order, the pressure changes by +2.13 and −1.94 GPa, which is a bulk modulus of 102 GPa. Each 1% of volume changes a by 0.32% and c by 0.35%.", "The r²SCAN gap changes by −44 meV when squeezed and by +21 meV when stretched. Those make no single slope. The squeezed side alone gives a dE/d ln V of 2.19 eV and the stretched side 1.06, and neither counts as a result.", "The least direct gap changes by −47 meV when squeezed and by +31 meV when stretched. Those make no single slope. The squeezed side alone gives a dE/d ln V of 2.36 eV and the stretched side 1.56, and neither counts as a result.", "The integral of the spin density's size, which is 0.40 μB per atom, changes by −0.98% when squeezed and by +0.83% when stretched, so d ln m/d ln V is 0.45.", "The remaining notes are on the crystal's structure and ground state.", "Without a U, the gap in r²SCAN of a compound with moments on an open d shell can be several times too narrow.", "The ground state leaves out spin–orbit coupling, which is strong on Ru, and can change or remove the moments, and with them the order and any gap."]}, "run_times": {"this_property": ["r²SCAN relaxation in a fixed cell, 5 runs (40 atoms, 98 k-points, spin-polarised): from 72 s (2 steps) to 2.5 min (6 steps) on 16 vCPUs (AMD EPYC), summing to 9.3 min.", "r²SCAN single point with band energies, 3 runs (40 atoms, 98 k-points, bands at 22 k-points, spin-polarised): 52 to 59 s each on 16 vCPUs (AMD EPYC), summing to 2.8 min.", "Together these used 3.2 vCPU-hours."]}}